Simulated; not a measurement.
{"formula": "VSb(PO4)2", "space_group": "P2_1/m", "property": "lattice thermal conductivity", "of": {"temperature_K": 300}, "method": {"name": "the phonons' Boltzmann equation with three-phonon, four-phonon and isotope scattering but none by spins, and wave-like tunnelling between branches, on forces from r²SCAN+U", "program": "The DFT code, phono3py 4.13 and FourPhonon 1.3, with our own scripts for the force constants", "known_error": "In our test of r²SCAN near 300 K on 44 crystals that are bonded in three dimensions, it lay typically 13% above single crystals' measured values and 50% above polycrystals', and one in ten was off by a factor of 2. None of those was a metal or a magnet, or held hydrogen."}, "notes": ["The crystal is taken as perfectly ordered, and any mixing of its elements on one kind of site, as in a solid solution, would usually lower the conductivity, and greatly if their masses differ widely.", "The conductivity is a mean over directions, for the perfect lattice as it is at 0 K, whether or not that survives to this temperature.", "The force constants were fitted to the forces in 70 randomly displaced supercells, with Born charges found by perturbation theory with PBEsol+U, on the crystal as relaxed in that, with a U of 2.4 eV on V.", "The forces are those of the antiferromagnetic state that was calculated, at 0 K. Heat that the spins carry is left out, and so is their scattering of phonons. That scattering would lower the lattice's part, above all where the spins are disordered. In our test at 300 K, MnF₂, MnO and MnTe, and NiO and Fe₂O₃ with a U, came out at 0.7 to 1.4 times their measured conductivities, but Cr₂O₃ at 3.4 times.", "The strongest bonds set the cubic forces' share, which says little of a loosely held atom.", "The carriers' medians are weighted by the heat that each mode carries, and that of the free path needn't be the product of the other two. These medians follow whichever modes still carry the heat, so more scattering can raise them.", "Branches are counted from the lowest at each wavevector.", "The phonons' mesh has 315 wavevectors, and a listed mode's share of the heat is that of all its equivalent wavevectors together. The modes nearest Γ also stand for the longer waves that the mesh misses, so their shares, and those of the lowest frequencies, depend on the mesh.", "Tunnelling between branches is in the conductivity, and is left out of the shares of the heat and of the medians.", "An element's sites are numbered in the order in which the structure lists them.", "The heat capacity and the diffusivity too are the vibrations' alone.", "Wavevectors q are in the reciprocal axes of the conventional cell.", "The values leave out spin–orbit coupling.", "The remaining notes are on the crystal's structure and ground state.", "In our tests on oxides, the gap in r²SCAN with a U missed measured ones by 0.5 eV on average, and was about as often too wide as too narrow.", "r²SCAN+U can choose the wrong magnetic order, or give one to a crystal that really has none."], "values": {"conductivity_W_per_m_K": 3.4, "conductivity_by_axis_W_per_m_K": {"a": 3.1, "b": 3.5, "c": 3.9}, "principal_conductivities_W_per_m_K": [2.8, 3.5, 4.0], "isotopically_pure_conductivity_W_per_m_K": 3.4, "conductivity_in_100_nm_grains_W_per_m_K": 2.6, "conductivity_by_axis_within_one_100_nm_grain_W_per_m_K": {"a": 2.3, "b": 2.9, "c": 2.8}, "frequency_below_which_heat_is_carried_in_100_nm_grains_cm-1": {"50%": 67, "90%": 260}, "percent_of_heat_by_the_lowest_three_branches_in_100_nm_grains": 57, "lattice_thermal_diffusivity_mm2_per_s": 1.6, "isochoric_heat_capacity_MJ_per_m3_K": 2.12, "heat_carriers": {"median_free_path_nm": 23, "median_speed_km_per_s": 2.7, "median_lifetime_ps": 8.4, "percent_of_heat_capacity_that_carries_half_the_heat": 1.0}, "frequency_below_which_heat_is_carried_cm-1": {"50%": 55, "90%": 211}, "percent_of_heat_by_frequency_cm-1": {"0 to 50": 47, "50 to 100": 32, "100 to 150": 6, "150 to 200": 4, "200 to 250": 3, "250 to 300": 2, "300 to 350": 1, "over 350": 4}, "percent_of_heat_by_branch": {"1": 18, "2": 30, "3": 19, "4": 7, "5": 5, "6": 1, "7 to 72": 20}, "modes_that_carry_the_most_heat": [{"branch": 2, "at": "q = (0, 0, 1/5)", "equivalent_wavevectors": 2, "frequency_cm-1": 21, "speed_km_per_s": 3.5, "lifetime_ps": 78, "percent_of_heat": 3.6}, {"branch": 2, "at": "q = (0, 1/7, 0)", "equivalent_wavevectors": 2, "frequency_cm-1": 25, "speed_km_per_s": 3.1, "lifetime_ps": 56, "percent_of_heat": 3.1}, {"branch": 2, "at": "q = (1/9, 1/7, 0)", "equivalent_wavevectors": 4, "frequency_cm-1": 34, "speed_km_per_s": 4.0, "lifetime_ps": 21, "percent_of_heat": 3.0}, {"branch": 2, "at": "q = (1/9, 0, 0)", "equivalent_wavevectors": 2, "frequency_cm-1": 21, "speed_km_per_s": 2.9, "lifetime_ps": 66, "percent_of_heat": 2.8}, {"branch": 3, "at": "q = (1/9, 0, 0)", "equivalent_wavevectors": 2, "frequency_cm-1": 33, "speed_km_per_s": 4.3, "lifetime_ps": 28, "percent_of_heat": 2.6}, {"branch": 1, "at": "q = (1/9, 0, −1/5)", "equivalent_wavevectors": 2, "frequency_cm-1": 22, "speed_km_per_s": 2.7, "lifetime_ps": 56, "percent_of_heat": 2.0}, {"branch": 3, "at": "q = (0, 0, 1/5)", "equivalent_wavevectors": 2, "frequency_cm-1": 39, "speed_km_per_s": 6.0, "lifetime_ps": 15, "percent_of_heat": 2.0}, {"branch": 1, "at": "q = (0, 1/7, 0)", "equivalent_wavevectors": 2, "frequency_cm-1": 18, "speed_km_per_s": 2.3, "lifetime_ps": 56, "percent_of_heat": 1.8}], "heat_capacity_weighted_anharmonic_linewidth_percent_of_frequency": 2.0, "cubic_forces_at_classical_thermal_displacements_percent_of_harmonic": 14, "four_phonon_percent_of_heat_carrying_phonons_scattering": 13, "tunnelling_percent_of_conductivity": 9}, "structure": {"cell": {"a": 4.904, "b": 5.867, "c": 11.098, "beta": 102.43}, "sites": [["V", "2e", 0.0508, 0.25, 0.3063], ["Sb", "2e", 0.4999, 0.25, 0.7821], ["P", "2e", 0.5435, 0.25, 0.1244], ["P", "2e", 0.8989, 0.25, 0.5759], ["O", "2e", 0.2198, 0.25, 0.6199], ["O", "2e", 0.2688, 0.25, 0.1653], ["O", "2e", 0.5213, 0.25, 0.9886], ["O", "2e", 0.8221, 0.25, 0.4373], ["O", "4f", 0.2217, 0.5394, 0.3672], ["O", "4f", 0.2643, 0.5489, 0.8085]], "relaxed_in": "r²SCAN+U (U = 1 eV on V)", "starting_structure": "a calculated one from the Materials Project"}, "ground_state": {"method": "r²SCAN+U", "program": "dft", "energy_above_hull_meV_per_atom": 79, "magnetic_order": "antiferromagnetic"}, "notes_on_the_results": {"notes": ["The direction of the lowest principal value lies 20° from the normal to b and c.", "The conductivity would be 17% higher without four-phonon scattering, and 1% lower in the relaxation-time approximation.", "Our own correction for the longest sound waves, which phono3py's mesh samples poorly, gives 13% of the conductivity.", "The grains' walls are taken to scatter every phonon. The conductivity in grains includes 0.31 W/(m K) of tunnelling, which was calculated again with the walls' scattering added to the modes' widths. The values by axis within one grain include tunnelling.", "Tunnelling isn't calculated again for the mean values without four-phonon scattering and with one isotope of each element, but is held at 0.30 W/(m K).", "By the fitted force constants, the lowest optical mode at Γ is 51 cm⁻¹, moving the atoms mostly along a, with 38% of its kinetic energy on Sb, 35% on O (13% on O6), 15% on P and 12% on V; and the lowest mode of the waves that double the cell, at q = (0, 0, 1/2), is 27 cm⁻¹, moving the atoms mostly along a, with 38% of its kinetic energy on O, 30% on Sb, 18% on P and 14% on V. Under 40 cm⁻¹ the fit can be off by tens of cm⁻¹, and can hide a weak instability. A mode can be low because its atoms are heavy, so these shares needn't show which atom is held most loosely.", "A separate calculation of its harmonic spectrum, by frozen waves, found no imaginary mode at its own wavevectors."]}, "run_times": {"this_property": ["Drawing of randomly displaced supercells: 2 s on 4 vCPUs (Intel Xeon).", "r²SCAN+U single point, 74 runs (spin-polarised): from 38 s (72 atoms, 8 k-points) to 6.4 min (120 atoms, 16 k-points) on 16 vCPUs (Intel Xeon), summing to 2.6 h.", "PBEsol+U single point, 4 runs (24 atoms, spin-polarised): from 18 s (24 k-points, light settings) to 50 s (36 k-points) on 4 vCPUs (Intel Xeon), summing to 2.0 min.", "PBEsol+U single point (24 atoms, 140 k-points, spin-polarised): 17 s on 16 vCPUs (AMD EPYC).", "PBEsol+U search for the lowest filling of the orbitals, 2 runs (24 atoms, 12 k-points, spin-polarised, light settings): 20 to 82 s each on 4 vCPUs (Intel Xeon).", "PBEsol+U relaxation (24 atoms, 36 k-points, spin-polarised, 8 steps): 24 s on 16 vCPUs (Intel Xeon).", "PBEsol+U single point with band energies, 3 runs (24 atoms, 140 k-points, spin-polarised): from 55 s (bands at 21 k-points) to 2.1 min (bands at 92 k-points) on 16 vCPUs (Intel Xeon), summing to 4.2 min.", "PBEsol+U DFPT permittivity and Born charges with their ground state (24 atoms, 48 k-points, further k-points of its own for the field's response, spin-polarised): 1.9 min on 16 vCPUs (Intel Xeon).", "phono3py and FourPhonon, phonon Boltzmann transport with three-phonon scattering and randomly sampled four-phonon processes, after a fit of force constants to given forces (24 atoms, 315 three-phonon q-points): 6.2 min on 16 vCPUs (AMD EPYC).", "Together these used 45 vCPU-hours."]}}